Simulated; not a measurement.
{"formula": "Na3AcSb2Se6", "space_group": "C2/m", "property": "band gap", "method": {"name": "HSE06, without phonons or spin–orbit coupling, but for the values that name the coupling", "program": "dft", "known_error": "In our tests on 150 semiconductors to which it gave 1 to 4 eV, HSE06 missed the measured gap by 0.3 eV on average, and was up to about 1 eV too narrow in ionic ones."}, "notes": ["HSE06's band edges were sought on its k-mesh, at points where the ground state's bands lie at or near their edges, and where its own levels pointed to a narrower gap. So a place that symmetry doesn't fix is usually taken from those bands, and is only rough.", "The change that spin–orbit coupling makes to the gap is from HSE06 made self-consistent with it.", "In our tests on 16 gaps under 4 eV, HSE06 with the coupling was 0.2 eV narrower than measured on average, and it can be 1 eV narrower in an ionic crystal.", "Coordinates of k are in the reciprocal axes of the conventional cell."], "structure": {"cell": {"a": 7.323, "b": 12.721, "c": 7.366, "beta": 109.48}, "sites": [["Na", "2a", 0, 0, 0], ["Na", "4g", 0, 0.334, 0], ["Ac", "2d", 0, 0.5, 0.5], ["Sb", "4h", 0, 0.1676, 0.5], ["Se", "4i", 0.2296, 0, 0.7431], ["Se", "8j", 0.2445, 0.1768, 0.2609]], "relaxed_in": "r²SCAN+rVV10", "starting_structure": "a calculated one from the Alexandria database"}, "values": {"band_gap_eV": 2.17, "gap_type": "indirect", "valence_top_at": "near k = (0.36, 0.39, 0.21)", "conduction_bottom_at": "zone-boundary point k = (0, 0, 0.5)", "least_direct_gap_eV": 2.39, "least_direct_gap_at": "zone-boundary point k = (0, 0, 0.5)", "band_gap_with_spin_orbit_eV": 2.06, "least_direct_gap_with_spin_orbit_eV": 2.29}, "ground_state": {"method": "r²SCAN+rVV10", "program": "dft", "energy_above_hull_meV_per_atom": 23, "band_gap_eV": 1.88, "band_gap_with_spin_orbit_eV": 1.78, "magnetic_order": "none"}, "run_times": {"this_property": ["HSE06 single point with band energies, 2 runs (12 atoms): 23 s (18 k-points, bands at 1 k-point) and 63 s (36 k-points, bands at 7 k-points) on 32 vCPUs (Intel Xeon).", "HSE06+SOC single point with band energies (12 atoms, 18 k-points, bands at 1 k-point): 11 min on 32 vCPUs (Intel Xeon).", "Together these used 6.9 vCPU-hours."]}}